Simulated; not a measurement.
{"formula": "LaFeO3", "space_group": "Pnma", "property": "core-level shift in X-ray photoemission", "of": {"line": "Fe 2p", "reference": "LaFePO, in space group 129"}, "method": {"name": "r²SCAN without a U or spin–orbit coupling, with a core electron taken out of one atom in a supercell of 80 atoms, and the valence electrons relaxed (ΔSCF). Our own script subtracts the reference crystal's result", "program": "VASP 6.6.1, with our DFT code and pydefect 0.10.1 for a charged supercell's images", "known_error": "Our only tests on magnets were ten lines of Fe, Co, Ni, NiO, Co₃Sn₂S₂, CuBi₂O₄ and VN (to which r²SCAN gives moments), of which divalent Cu's lay 1.5 eV below the measured one, and the others from 0.7 below to 0.4 above, while in ionic oxides without moments most lines were about 1 eV too high."}, "notes": ["The hole leaves the supercell charged. The screening part includes a correction of +0.31 eV for its periodic images, with the electrons' permittivity of 6.7 to 6.8 that our DFT code gives in PBEsol+U.", "Counted from the valence band's top, as the known error's measurements of such crystals are too, a shift tells as much of that top as of the atom's charge. Counted from the Fermi level, as most spectra are, the line would lie higher by up to that top's real distance from the conduction band. The top is r²SCAN's, whose error differs between kinds of state, so a small shift between two crystals with unlike tops may be the functional's.", "A positive shift is a higher binding energy than the reference's. The initial-state part is from the level's depth in the ground state, and the screening part is positive where the hole is screened less well than in the reference. Satellites, vibrations and surfaces are left out.", "The level's depth is from the crystal's own cell, and the screening part from two runs of the supercell with the same settings, with the hole and without. There the hole's atom is a species of its own, and the others may have softer PAW files.", "The reference was calculated at its structure as relaxed in r²SCAN.", "The remaining notes are on the crystal's structure and ground state.", "In our tests on oxides, the gap in r²SCAN with a U missed measured ones by 0.5 eV on average, and was about as often too wide as too narrow.", "r²SCAN+U can choose the wrong magnetic order, or give one to a crystal that really has none."], "caution": "Some of these results are doubtful; see the notes after them.", "values": {"binding_energy_shift_eV": null, "counted_from": "the valence band's top", "reference_counted_from": "the Fermi level"}, "structure": {"cell": {"a": 5.588, "b": 7.869, "c": 5.557}, "sites": [["La", "4c", 0.0328, 0.25, 0.4928], ["Fe", "4a", 0, 0, 0], ["O", "4c", 0.4838, 0.25, 0.5769], ["O", "8d", 0.2154, 0.541, 0.716]], "relaxed_in": "r²SCAN+U (U = 2.5 eV on Fe)", "starting_structure": "a measured one from the Crystallography Open Database"}, "ground_state": {"method": "r²SCAN+U", "program": "our DFT code", "energy_above_hull_meV_per_atom": 0, "magnetic_order": "antiferromagnetic"}, "notes_on_the_results": {"notes": ["Without any hole, VASP's electrons ended with other moments, and so not in the crystal's own state. These numbers are that other state's, and aren't counted as this crystal's values.", "These are the figures that aren't counted. Fe: 708.76 eV, which is 1.96 higher than in LaFePO: +0.79 from the level's depth in the ground state, and +1.17 from the screening of the hole.", "The spins were started in the crystal's antiferromagnetic order, but without its U. The reference, LaFePO, is calculated with no moments allowed, so any shift includes what the moments themselves do. The calculated moment on Fe, if it is real, would split the line into a multiplet. That is left out, since the level is averaged over both spins, so a spectrum's tallest peak may lie elsewhere. The hole changes its atom's valence moment from 3.8 to 2.8 μB. A real line then has satellites, and this is the energy of its best screened part.", "In r²SCAN, whose gaps are usually too narrow, the hole pulls an empty level down to the valence band, and 0.7 electrons fall into it. That makes the energy less sure than usual. If a real hole does so too, its line has satellites, and this is the energy of its best screened part."]}, "run_times": {"this_property": ["Our DFT code, PBEsol+U DFPT permittivity and Born charges with their ground state (20 atoms, 150 k-points, 600-point k-mesh for the field's response in a reduced basis, spin-polarised): 6.4 min on 32 vCPUs (AMD EPYC).", "pydefect, image-charge correction: 2 s on 4 vCPUs (AMD EPYC).", "Its runs, timed or not, include those on its reference."]}}